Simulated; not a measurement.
{"formula": "AgBS2", "space_group": "C2/c", "property": "band gap", "method": {"name": "HSE06, without phonons or spin–orbit coupling, but for the values that name the coupling", "program": "dft", "known_error": "In our tests on 80 compounds of Cu or Ag, HSE06 missed the measured gap by 0.35 eV on average, and was usually too narrow."}, "notes": ["HSE06's band edges were sought on its k-mesh, at points where the ground state's bands lie at or near their edges, and where its own levels pointed to a narrower gap. So a place that symmetry doesn't fix is usually taken from those bands, and is only rough.", "Coordinates of k are in the reciprocal axes of the conventional cell."], "caution": "The crystal's structure or ground state is in some doubt; see the notes after the results.", "structure": {"cell": {"a": 7.74, "b": 8.542, "c": 5.174, "beta": 120.53}, "sites": [["Ag", "4e", 0, 0.086, 0.25], ["B", "4e", 0, 0.4944, 0.25], ["S", "8f", 0.1495, 0.3806, 0.6196]], "relaxed_in": "r²SCAN+rVV10", "starting_structure": "a calculated one from the Alexandria database"}, "values": {"band_gap_eV": 2.4, "gap_type": "indirect", "valence_top_at": "near k = (0.42, 0, 0.15)", "conduction_bottom_at": "near k = (0.6, 0, −0.67)", "least_direct_gap_eV": 2.77, "least_direct_gap_at": "near k = (0.51, 0, 0.28)", "band_gap_with_spin_orbit_eV": 2.39}, "ground_state": {"method": "r²SCAN+rVV10", "program": "dft", "energy_above_hull_meV_per_atom": 58, "band_gap_eV": 1.66, "magnetic_order": "none"}, "notes_on_the_results": {"notes": ["The gap with spin–orbit coupling is HSE06's, less the 0.01 eV that the coupling takes from the gap in r²SCAN on this structure.", "The remaining notes are on the crystal's structure and ground state.", "The crystal's relaxation moved far from the starting structure.", "The crystal's strongest bonds, judged by their lengths, formed layers before its relaxation, and now form a three-dimensional network.", "The crystal lies 58 meV per atom above another structure of this formula, one from our own calculations in space group Ima2."]}, "run_times": {"this_property": ["HSE06 single point with band energies (8 atoms, 75 k-points, bands at 6 k-points): 17 s on 16 vCPUs (AMD EPYC).", "r²SCAN single point, 2 runs (8 atoms): 6 s (75 k-points) and 9 s (252 k-points) on 4 vCPUs (AMD EPYC).", "r²SCAN single point with band energies, 3 runs (8 atoms, 75 k-points): from 6 s (bands at 10 k-points) to 13 s (bands at 127 k-points) on 4 vCPUs (AMD EPYC), summing to 27 s.", "r²SCAN+SOC single point with band energies (8 atoms, 75 k-points, with a search for the band edges over many further k-points): 7 s on 16 vCPUs (AMD EPYC).", "Together these used 9.2 vCPU-minutes.", "Of these, the runs added for a study of the band edges with spin–orbit coupling (methods run: r²SCAN, r²SCAN+SOC) used 4.7 vCPU-minutes.", "A calculation may also rest on runs that weren't added for it."]}}